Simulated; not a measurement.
{"formula": "SrTiSn3", "space_group": "P6_3/mmc", "property": "plasma frequency and Fermi velocity", "method": {"name": "r²SCAN", "program": "The DFT code and BoltzTraP2 26.3.1", "known_error": "In our tests on 28 metals, its plasma frequencies missed the measured ones by 13% in the median and were mostly too high, most of all in the magnets Fe and FeSn, at 1.7 and 2.6 times the measured."}, "notes": ["BoltzTraP2 interpolated the bands from 495 irreducible k-points. The sums over the Fermi surface are at 300 K, without spin–orbit coupling. The plasma frequency is Drude's, unscreened. All electrons are taken to have one mean free path λ, which isn't calculated. Correlations that make electrons heavier are left out.", "These are the figures of the magnetic order that is given, and can change much with that order."], "caution": "The crystal's structure or ground state is in some doubt; see the notes after the results.", "values": {"plasma_frequency_eV": 1.86, "rms_fermi_velocity_1e5_m_per_s": 2.69, "resistivity_times_mean_free_path_1e-16_ohm_m2": 42.6, "lowest_plasma_frequency_eV": 1.79, "highest_plasma_frequency_eV": 1.89, "resistivity_times_mean_free_path_along_best_axis_1e-16_ohm_m2": 42.0, "resistivity_times_mean_free_path_along_worst_axis_1e-16_ohm_m2": 43.7}, "structure": {"cell": {"a": 6.947, "c": 6.352}, "sites": [["Sr", "2c", "1/3", "2/3", 0.25], ["Ti", "2a", 0, 0, 0], ["Sn", "6h", 0.808, 0.616, 0.25]], "relaxed_in": "r²SCAN", "starting_structure": "a calculated one from the Alexandria database"}, "ground_state": {"method": "r²SCAN", "program": "dft", "energy_above_hull_meV_per_atom": 61, "magnetic_order": "antiferromagnetic", "kind_of_order_is_decided_in_this_method": false}, "repeats": [{"of": "a sum over the Fermi surface", "report": ["It gave no result. It was stopped before it finished."], "run_times": {"this_calculation": ["BoltzTraP2, band interpolation and Boltzmann transport, 4 runs (20 atoms): from 4 s (24 bands, 36 irreducible k-points) to 6 s (24 bands, 495 irreducible k-points) on 4 vCPUs (AMD EPYC), summing to 18 s."]}}], "notes_on_the_results": {"notes": ["The plasma frequency is 1.89 eV in the ab plane and 1.79 along c, with a root mean square of 1.86. On their own k-mesh, these sums have 0.48 states per eV and atom at the Fermi level.", "The resistivity times λ is 42.0 × 10⁻¹⁶ Ω m² in the ab plane and 43.7 along c, with a harmonic mean of 42.6.", "The remaining notes are on the crystal's structure and ground state.", "The magnetic order is undecided, since the lowest states are too close to rank with confidence. Only some starts reach its moments, and DFT often gives such a metal moments that the real one lacks, so this one's may not be real."]}, "run_times": {"this_property": ["r²SCAN single point with band energies, 7 runs (20 atoms, 192 k-points, spin-polarised): from 69 s (bands at 36 k-points) to 3.0 min (bands at 495 k-points) on 16 vCPUs (AMD EPYC), summing to 15 min.", "BoltzTraP2, band interpolation and Boltzmann transport, 4 runs (20 atoms): from 3 s (24 bands, 36 irreducible k-points) to 6 s (20 bands, 495 irreducible k-points) on 4 vCPUs (AMD EPYC), summing to 17 s.", "Together these used 4.1 vCPU-hours."]}}